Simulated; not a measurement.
{"formula": "CoF2", "space_group": "P4_2/mnm", "property": "relaxed structure and ground state", "method": {"name": "HSEsol", "program": "dft", "in_general": "The crystal is relaxed with density functional theory in a plane-wave PAW code, using HSEsol, a hybrid of PBEsol with a quarter of exact exchange at short range, with spin. DFT starts from a learned potential's guess (PET-MAD or PET-OMat) where that lies near the starting structure, and from the starting structure too where the guess goes far. A few collinear magnetic orders are tried wherever a moment survives, and the relaxation keeps the starting symmetry unless such an order lowers it. All this is at 0 K, for perfectly ordered crystals, without zero-point energy, spin–orbit coupling, a Hubbard U or long-range dispersion forces. Here r²SCAN relaxes each crystal first and searches its magnetic orders. HSEsol then relaxes it again on a coarser k-mesh, and its energy is corrected to the usual mesh by the change that r²SCAN shows between the two. In HSE06, where we tested it, that leaves an error of about 2 meV per atom in an insulator, and up to 20 in a metal. Where both functionals give a crystal no moments and a gap of over 0.15 eV, and r²SCAN shows that the coarser mesh displaces its structure, that is corrected in the same way.", "caveats": ["The hcp Co that was compared keeps the crystal's symmetry. In our tests in HSE06, a state of its d orbitals with lower symmetry lay up to 0.11 eV per atom below that, though still above fcc Co.", "HSEsol keeps HSE06's screening length, which HSE06's authors chose partly by its agreement with 13 solids' measured band gaps, and this crystal may have been among them."]}, "notes": ["The hcp Co that was compared keeps the crystal's symmetry. In our tests in HSE06, a state of its d orbitals with lower symmetry lay up to 0.11 eV per atom below that, though still above fcc Co."], "structure": {"cell": {"a": 4.649, "c": 3.15}, "sites": [["Co", "2a", 0, 0, 0], ["F", "4f", 0.3039, 0.3039, 0]], "relaxed_in": "HSEsol", "starting_structure": "a measured one from the Crystallography Open Database", "before_relaxation": {"space_group": "P4_2/mnm", "cell": {"a": 4.696, "c": 3.179}, "sites": [["Co", "2a", 0, 0, 0], ["F", "4f", 0.3034, 0.3034, 0]]}}, "values": {"volume_Å3_per_atom": 11.35, "density_g_per_cm3": 4.73, "formation_energy_eV_per_atom": -2.469, "band_gap_eV": 4.73, "least_direct_gap_eV": 4.76, "magnetic_order": "antiferromagnetic", "net_spin_moment_μB_per_formula_unit": 0.0, "largest_atomic_spin_moment_μB": 2.63}, "measured": ["Measured at 293 K: a = 4.696 Å and c = 3.179 Å (O'Toole and Streltsov, Acta Crystallographica B, 2001; COD 2103614). The relaxed volume is 2.9% smaller. In the measured cell, the relaxed fractional coordinates put every atom within 0.01 Å of its measured place."], "notes_on_the_results": {"notes": ["Relaxed CoF₂: space group P4_2/mnm, 6 atoms in the primitive cell, 11.35 Å³ per atom, 4.73 g/cm³", "Neighbours: Co has 6 F (2 at 2.00 and 4 at 2.04 Å) [CoF₆ octahedron, angles 79 to 101°]. F has 3 Co (1 at 2.00 and 2 at 2.04 Å). The shortest Co–Co distance is 3.15 Å.", "Formation energy: −2.469 eV per atom, from ferromagnetic fcc Co (space group Fm-3m; HSEsol puts this form 172 meV per atom lower than hcp Co) and F₂ molecules.", "Magnetism: antiferromagnetic, with no net moment. Spins are parallel out to 3.15 Å, and opposed in all of the Co–Co pairs at 3.65 Å and in none at 4.65 Å. The spins form alternating (100) layers, 2.3 Å apart. The moments within atomic spheres, whose radii are about 0.4 of each atom's shortest bond and so grow with it, are Co ±2.63 μB. r²SCAN searched the magnetic orders from ten collinear starts, and its best with opposed spins was then relaxed in HSEsol, as were parallel spins. In HSEsol it lies 13.3 meV per Co below them. In r²SCAN itself, the best order with opposed spins lies 16.4 meV per Co below parallel spins.", "r²SCAN had relaxed the crystal to 11.54 Å³ per atom.", "Band gap (HSEsol): 4.73 eV, indirect, from M to A. The least direct gap is 4.76 eV, at R. On this structure r²SCAN's gap is 1.72 eV, and its least direct gap is 1.78 eV."]}, "run_times": {"this_calculation": ["r²SCAN single point, 21 runs: from 2 s (6 atoms, 90 k-points, light settings) to 10 s (24 atoms, 32 k-points, spin-polarised, light settings) on 4 vCPUs (AMD EPYC), summing to 92 s.", "r²SCAN relaxation (6 atoms, 175 k-points, spin-polarised, 6 steps): 5 s on 4 vCPUs (AMD EPYC).", "r²SCAN relaxation (6 atoms, 512 k-points, spin-polarised, 6 steps): 9 s on 16 vCPUs (AMD EPYC).", "HSEsol single point, 4 runs (6 atoms, 64 k-points, spin-polarised): 13 to 24 s each on 16 vCPUs (AMD EPYC), summing to 72 s.", "PBEsol+U single point, 4 runs (6 atoms, 54 k-points, spin-polarised): 3 s each on 4 vCPUs (AMD EPYC), summing to 12 s.", "PBEsol+U search for the lowest filling of the orbitals, 2 runs (6 atoms, 54 k-points, spin-polarised, light settings): 5 to 11 s each on 4 vCPUs (AMD EPYC).", "HSEsol relaxation, 2 runs (6 atoms, 64 k-points, spin-polarised, 5 steps): 50 to 79 s each on 16 vCPUs.", "r²SCAN single point with band energies, 2 runs (6 atoms, 512 k-points, spin-polarised): 8 s (bands at 68 k-points) and 10 s (bands at 166 k-points) on 4 vCPUs (AMD EPYC).", "HSEsol single point with band energies (6 atoms, 175 k-points, bands at 6 k-points, spin-polarised): 47 s on 16 vCPUs (AMD EPYC).", "Together these used 78 vCPU-minutes."]}}